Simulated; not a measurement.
{"formula": "KEu(SO4)F", "space_group": "P-1", "property": "Mössbauer parameters", "of": {"nucleus": "151Eu"}, "method": {"name": "r²SCAN", "program": "dft", "known_error": "In our tests its isomer shifts missed 26 measured ones by 1.3 mm/s on average, of a range of 14."}, "notes": ["The parameters are for atoms at rest. Velocities are for the γ ray of 21.54 keV. The coupling is eQVzz, for the ground level's tabulated quadrupole moment Q of +903 mb (Stone, IAEA, INDC(NDS)-0833, 2021).", "The isomer shift is against EuF₃, from the density at the nucleus by a straight line that is fitted to the measured shifts of 26 sites. It spreads the shifts of Eu(II) about half as widely again as they are measured. For Eu(III) it has held only in oxides and a fluoride. Beside Cl and Br, r²SCAN left that ion partly divalent, and its shift 4 mm/s too low. We haven't compared this nucleus's calculated couplings with measured ones.", "Spin–orbit coupling is left out, which can move the gradients at and beside Eu. In our tests it moved some heavy elements' by next to nothing, and Bi's in Bi₂Se₃ by over half.", "The gradients are those of the magnetic state, whose order, uneven filling of the orbitals or slight distortion can give a site a gradient or an asymmetry that the structure's symmetry forbids.", "The line was fitted to shifts from −13.6 to +0.8 mm/s, so one outside that range may be further off.", "The remaining notes are on the crystal's structure and ground state.", "r²SCAN can make the volume of a compound of divalent Eu 5% too small.", "r²SCAN puts europium's filled 4f states too high, so the real gap may be much wider than r²SCAN's.", "r²SCAN can choose the wrong magnetic order, or give one to a crystal that really has none."], "caution": "The crystal's structure or ground state is in some doubt; see the notes after the results.", "values": {"sites": {"Eu": {"isomer_shift_mm_per_s": -14.7, "quadrupole_coupling_mm_per_s": -13.07, "Vzz_1e21_V_per_m2": -10.4, "asymmetry": 0.57, "Vzz_axis": "at 24° to its shortest bond (to F)"}}}, "structure": {"cell": {"a": 5.265, "b": 7.218, "c": 7.518, "alpha": 111.96, "beta": 91.46, "gamma": 111.07}, "sites": [["K", "2i", 0.198, 0.3577, 0.1222], ["Eu", "2i", 0.4408, 0.9353, 0.7192], ["S", "2i", 0.1399, 0.3154, 0.63], ["O", "2i", 0.1604, 0.2273, 0.4217], ["O", "2i", 0.1589, 0.7679, 0.3529], ["O", "2i", 0.2498, 0.5567, 0.7147], ["O", "2i", 0.3003, 0.2508, 0.7428], ["F", "2i", 0.2486, 0.9857, 0.0062]], "relaxed_in": "r²SCAN", "starting_structure": "a calculated one from the Open Quantum Materials Database"}, "ground_state": {"method": "r²SCAN", "program": "dft", "energy_above_hull_meV_per_atom": 68, "magnetic_order": "ferromagnetic", "kind_of_order_is_decided_in_this_method": false}, "notes_on_the_results": {"notes": ["No hyperfine field is given, since in our tests at Eu and Gd its contact part was 3 to 8 times the whole measured field.", "The remaining notes are on the crystal's structure and ground state.", "The magnetic order is undecided, since the lowest states are too close to rank with confidence.", "The gap depends on the order: in r²SCAN and on the same k-points, another state, with opposed spins and no net moment, has a gap that is 0.10 eV wider."]}, "run_times": {"this_property": ["r²SCAN single point with electric field gradients (16 atoms, 192 k-points, spin-polarised): 1.8 min on 16 vCPUs (Intel Xeon)."]}}